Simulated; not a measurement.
{"formula": "TiCuSi", "space_group": "Pnma", "property": "phonon-limited electrical resistivity", "method": {"name": "Harmonic phonons and their coupling to the electrons by linear response in r²SCAN, without spin–orbit coupling, and then the Boltzmann equation, whose result our own script scales to the converged plasma energy", "program": "dft", "known_error": "In our tests it gave 0.35 to 1.6 times the measured resistivities of 37 compounds, and typically 0.85 times."}, "notes": ["The mesh of phonons stands for a supercell 11 Å wide. The electrons' smearing of 0.4 eV, with which the phonons were calculated, can hide a weak charge-density wave. For the sums over the Fermi surface, the phonons and their coupling were interpolated onto a much denser mesh.", "The resistivity that is given without an axis is the inverse of the conductivity's mean over directions, the mean free path is a mean too, and the plasma energy a root mean square.", "In our tests on 20 superconductors, λ in r²SCAN was typically 1.5 times the value inferred from experiment."], "caution": "Some of these results are doubtful; see the notes after them.", "structure": {"cell": {"a": 6.17, "b": 3.732, "c": 7.082}, "sites": [["Ti", "4c", 0.0174, 0.25, 0.1842], ["Cu", "4c", 0.1559, 0.25, 0.5688], ["Si", "4c", 0.2689, 0.25, 0.885]], "relaxed_in": "r²SCAN", "starting_structure": "a calculated one from the Materials Project"}, "values": {"resistivity_300K_microohm_cm": 43, "resistivity_by_axis_300K_microohm_cm": {"a": 30, "b": 60, "c": 53}, "resistivity_rise_300K_percent_per_K": 0.39, "resistivity_77K_microohm_cm": 4.7, "resistivity_of_8nm_wire_along_best_of_three_axes_300K_microohm_cm": 42, "current_weighted_mean_free_path_300K_nm": 4.6, "drude_lifetime_300K_fs": 16, "electronic_thermal_conductivity_by_wiedemann_franz_300K_W_per_m_K": 17, "plasma_energy_eV": 2.7, "plasma_energy_by_axis_eV": {"a": 3.2, "b": 2.3, "c": 2.4}, "root_mean_square_fermi_speed_1e6_m_per_s": 0.25, "states_of_both_spins_at_fermi_level_per_eV_per_atom": 0.57, "electron_phonon_coupling_lambda": 0.27, "transport_electron_phonon_coupling": 0.29, "phonon_energy_below_which_half_of_the_transport_coupling_lies_meV": 25, "phonon_energy_below_which_half_of_the_resistivity_at_77K_lies_meV": 18}, "ground_state": {"method": "r²SCAN", "program": "dft", "energy_above_hull_meV_per_atom": 0, "magnetic_order": "none"}, "notes_on_the_results": {"notes": ["In μΩ cm, the resistivity is 1207 times the transport coupling, λ_tr, over the square of the plasma energy in eV, times 0.91 for how fully 300 K excites the phonons, and times 0.96 for the rest: the current favours the states that scatter least, and the bands change within kT of the Fermi level. The rise with temperature and the value at 77 K are by Ziman's formula, which at 77 K lay 10 to 80% above the full Boltzmann equation in our tests.", "The wire is a square one along a, the best of three directions at right angles, whose walls scatter every electron diffusely. Wires in other directions may differ: in our two tests on cubic metals, they gave up to 7% more in NiAl, and about twice as much in ReO₃.", "The mean free path isn't scaled to the converged plasma energy, and its convergence with the mesh for the Fermi surface wasn't checked. With an eighth of the points on the mesh for the Fermi surface, the resistivity comes out within 1%, and the wire's differs by under 1%. The full mesh's density of states is within 3% of the converged one. The phonons' own mesh wasn't refined. At q = (0, 0, 0.5), q = (0, 0.5, 0), q = (0, 0.5, 0.5), q = (0.5, 0, 0.5), q = (0.5, 0.5, 0) and q = (0.5, 0.5, 0.5) in the reciprocal axes of the cell that is given, where a distortion would double the primitive cell, the phonons are merely interpolated, so an instability there could be missed."]}, "run_times": {"this_property": ["r²SCAN single point, 2 runs (12 atoms): 8 s (60 k-points) and 22 s (540 k-points) on 4 vCPUs (AMD EPYC).", "r²SCAN relaxation (12 atoms, 240 k-points, 3 steps): 8 s on 16 vCPUs (AMD EPYC).", "r²SCAN DFPT electron–phonon coupling with its ground state, Boltzmann resistivity and Eliashberg equations (12 atoms, 324 k-points, 12-point q-mesh, 6,144-point fine k- and q-mesh): 62 min on 60 vCPUs (Intel Xeon).", "Together these used 62 vCPU-hours."]}}